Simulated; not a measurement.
{"formula": "BaIn2Te4", "space_group": "Cccm", "property": "phonon spectrum", "method": {"name": "harmonic phonons by finite displacements in r²SCAN+rVV10", "program": "The DFT code for the forces and phonopy 4.13 for the interpolation, with our own scripts for the force constants and sums", "known_error": "In our tests of r²SCAN on insulators without moments, the highest optical frequency at Γ, without any longitudinal shift, was typically 1.3% from the measured one (91 crystals) and the entropy at 298 K 1.2% (62), with nine in ten within about 6 and 4%, but one soft polar mode was 30% too low."}, "notes": ["The force constants are from frozen waves at 6 distinct wavevectors, on a superlattice that is at least 14 Å across.", "The LO–TO splitting is from Born charges and ε∞ found by perturbation theory with r²SCAN.", "The sums over the modes are given whether or not the crystal survives to each temperature, and leave out anharmonicity and thermal expansion.", "An instability between the calculated wavevectors could be missed, as could a weak one to a uniform strain.", "The Debye temperature is that of a Debye spectrum with the same mean frequency, and can lie far from the usual one, which rests on the sound waves.", "The dispersion's lines are in the reciprocal axes of the conventional cell, and run from Γ up to the wave that doubles the primitive cell. A point with * is interpolated, which is least sure for the lowest branches, and can make a real mode imaginary. At ζ = 0 the longitudinal modes have their shift for that direction.", "Wavevectors q are in the reciprocal axes of the conventional cell. After ≡ comes the shortest equivalent one.", "The values leave out spin–orbit coupling.", "The remaining notes are on the crystal's structure and ground state.", "The gap in r²SCAN+rVV10 is typically 20 to 30% too narrow, by our tests.", "With spin–orbit coupling a gap in r²SCAN+rVV10 is usually too narrow, so it needn't be nearer the real one than the gap without."], "structure": {"cell": {"a": 7.177, "b": 12.089, "c": 12.185}, "sites": [["Ba", "4a", 0, 0, 0.25], ["In", "8l", 0.0017, 0.2611, 0], ["Te", "8k", 0.25, 0.25, 0.1787], ["Te", "8l", 0.2343, 0.9284, 0]], "relaxed_in": "r²SCAN+rVV10", "starting_structure": "a calculated one from the Materials Project"}, "values": {"has_imaginary_modes": false, "highest_frequency_cm-1": 196, "optical_frequencies_at_gamma_cm-1": [31, 32, 35, 39, 40, 46, 49, 49, 50, 54, 59, 59, 72, 80, 83, 86, 87, 90, 91, 92, 96, 100, 105, 112, 119, 131, 132, 140, 143, 143, 143, 143, 146, 166, 170, 170, 179, 195, 196], "frequencies_at_zone_boundary_cm-1": {"q = (0, 0, 1/2)": [19, 19, 20, 20, 33, 33, 38, 38, 46, 46, 51, 51, 54, 54, 66, 66, 77, 77, 88, 88, 91, 91, 96, 96, 109, 109, 116, 116, 131, 131, 141, 141, 143, 143, 144, 144, 170, 170, 180, 180, 195, 195], "q = (1/2, 1/2, 0)": [26, 30, 32, 39, 42, 42, 42, 45, 48, 54, 56, 58, 61, 66, 67, 68, 70, 72, 75, 83, 84, 87, 93, 97, 98, 105, 124, 124, 125, 126, 139, 142, 142, 144, 161, 164, 172, 172, 179, 182, 185, 191], "q = (1/2, 1/2, 1/2)": [27, 34, 36, 36, 42, 42, 43, 47, 50, 54, 56, 56, 60, 61, 63, 69, 69, 72, 78, 81, 84, 85, 97, 97, 100, 103, 124, 124, 125, 125, 139, 142, 142, 144, 161, 164, 172, 172, 179, 183, 185, 189], "q = (1, 0, 0) ≡ (0, 1, 0)": [31, 34, 40, 41, 42, 43, 44, 45, 46, 48, 48, 50, 61, 67, 76, 77, 81, 82, 84, 86, 87, 87, 91, 92, 94, 105, 117, 118, 133, 133, 140, 140, 141, 143, 147, 148, 166, 179, 181, 182, 195, 196], "q = (1, 0, 1/2) ≡ (0, 1, 1/2)": [35, 35, 40, 40, 40, 40, 45, 45, 46, 46, 55, 55, 60, 60, 77, 77, 81, 81, 82, 82, 88, 88, 94, 94, 99, 99, 118, 118, 133, 133, 140, 140, 141, 141, 148, 148, 174, 174, 181, 181, 195, 195]}, "dispersion_cm-1": {"(ζ, 0, 0)": {"ζ = 0": [0, 0, 0, 31, 32, 35, 39, 40, 46, 49, 49, 51, 55, 59, 59, 72, 80, 83, 86, 87, 90, 91, 92, 96, 101, 105, 113, 119, 131, 132, 140, 143, 143, 143, 146, 157, 166, 170, 179, 184, 195, 196], "ζ = 1/2*": [28, 33, 35, 36, 38, 42, 43, 48, 49, 52, 56, 58, 60, 60, 67, 67, 69, 73, 76, 85, 87, 87, 91, 95, 98, 105, 123, 124, 125, 125, 141, 142, 142, 143, 162, 163, 171, 172, 180, 180, 186, 190], "ζ = 1": [31, 34, 40, 41, 42, 43, 44, 45, 46, 48, 48, 50, 61, 67, 76, 77, 81, 82, 84, 86, 87, 87, 91, 92, 94, 105, 117, 118, 133, 133, 140, 140, 141, 143, 147, 148, 166, 179, 181, 182, 195, 196]}, "(0, ζ, 0)": {"ζ = 0": [0, 0, 0, 31, 32, 35, 39, 40, 46, 49, 49, 50, 55, 59, 60, 72, 80, 83, 86, 87, 90, 91, 96, 100, 101, 105, 112, 122, 131, 132, 140, 143, 143, 143, 146, 147, 166, 170, 179, 183, 195, 196], "ζ = 1/2*": [19, 22, 33, 37, 38, 39, 39, 42, 45, 47, 52, 53, 55, 62, 65, 74, 78, 80, 81, 87, 91, 91, 95, 97, 99, 105, 116, 119, 132, 133, 140, 141, 142, 143, 146, 148, 166, 176, 179, 182, 195, 195], "ζ = 1": [31, 34, 40, 41, 42, 43, 44, 45, 46, 48, 48, 50, 61, 67, 76, 77, 81, 82, 84, 86, 87, 87, 91, 92, 94, 105, 117, 118, 133, 133, 140, 140, 141, 143, 147, 148, 166, 179, 181, 182, 195, 196]}, "(0, 0, ζ)": {"ζ = 0": [0, 0, 0, 31, 32, 35, 39, 40, 46, 49, 49, 50, 55, 59, 59, 72, 80, 83, 86, 87, 90, 91, 92, 96, 101, 112, 117, 119, 131, 132, 140, 143, 143, 143, 143, 146, 170, 170, 179, 181, 195, 196], "ζ = 1/4*": [10, 10, 18, 27, 27, 35, 40, 43, 43, 48, 50, 51, 53, 58, 61, 74, 74, 80, 86, 89, 90, 91, 94, 99, 101, 114, 115, 118, 131, 132, 140, 142, 143, 143, 143, 145, 170, 170, 179, 180, 195, 195], "ζ = 1/2": [19, 19, 20, 20, 33, 33, 38, 38, 46, 46, 51, 51, 54, 54, 66, 66, 77, 77, 88, 88, 91, 91, 96, 96, 109, 109, 116, 116, 131, 131, 141, 141, 143, 143, 144, 144, 170, 170, 180, 180, 195, 195]}}, "density_of_states": {"bin_width_cm-1": 10, "percent_of_modes": [0, 1, 3, 8, 12, 8, 6, 6, 9, 6, 4, 3, 5, 3, 10, 2, 2, 6, 3, 4]}, "mean_frequency_cm-1": 98, "mean_frequency_by_element_cm-1": {"Ba": 74, "In": 115, "Te": 95}, "debye_temperature_of_the_mean_frequency_K": 187, "widest_gap_cm-1": 0, "zero_point_energy_meV_per_atom": 18.2, "vibrational_free_energy_meV_per_atom": {"50 K": 16, "100 K": 7, "200 K": -25, "298 K": -69, "600 K": -248, "1000 K": -547}, "vibrational_entropy_J_per_K_mol_atoms": {"50 K": 10.4, "100 K": 22.6, "200 K": 38.2, "298 K": 47.8, "600 K": 65.0, "1000 K": 77.7}, "isochoric_heat_capacity_J_per_K_mol_atoms": {"50 K": 14.1, "100 K": 20.7, "200 K": 23.7, "298 K": 24.4, "600 K": 24.8, "1000 K": 24.9}, "isochoric_specific_heat_at_298_K_J_per_g_K": 0.194, "mean_on_site_force_constant_N_per_m": {"Ba": 50, "In": 114, "Te": 84}, "rms_displacement_along_one_axis_at_298_K_Å": {"Ba": 0.134, "In": 0.132, "Te": 0.129}, "rms_displacement_along_one_axis_at_0_K_Å": {"Ba": 0.045, "In": 0.044, "Te": 0.044}, "rms_displacement_by_axis_at_298_K_Å": {"Ba": {"a": 0.155, "b": 0.122, "c": 0.123}, "In": {"a": 0.107, "b": 0.14, "c": 0.145}, "Te": {"a": 0.129, "b": 0.13, "c": 0.128}}}, "ground_state": {"method": "r²SCAN+rVV10", "program": "dft", "energy_above_hull_meV_per_atom": 0, "magnetic_order": "none"}, "notes_on_the_results": {"notes": ["The optical frequencies at Γ are without the shift of the longitudinal modes, which takes none above the highest.", "The zone's boundary is listed only where a wave doubles the cell. The softest mode there has 60% of its kinetic energy on Te, 25% on In and 14% on Ba.", "The spectrum has no gap wider than 6 cm⁻¹."]}, "run_times": {"this_property": ["r²SCAN+rVV10 single point (14 atoms, 64 k-points): 29 s on 4 vCPUs (AMD EPYC).", "r²SCAN+rVV10 single point, 57 runs: from 18 s (14 atoms, 64 k-points) to 67 s (28 atoms, 32 k-points) on 16 vCPUs (AMD EPYC), summing to 38 min.", "r²SCAN DFPT permittivity and Born charges with their ground state (14 atoms, 48 k-points, further k-points of its own for the field's response): 86 s on 16 vCPUs (AMD EPYC).", "phonopy, phonon spectrum and thermal properties from given force constants (14 atoms): 2 s on 4 vCPUs (AMD EPYC).", "phonopy, phonon density of states from given force constants (14 atoms): 2 s on 4 vCPUs (AMD EPYC).", "phonopy, phonon dispersion from given force constants (14 atoms): 1 s on 4 vCPUs (AMD EPYC).", "Together these used 10 vCPU-hours."]}}